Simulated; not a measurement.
{"formula": "LaIn", "space_group": "Pmma", "property": "relaxed structure and formation energy", "method": {"name": "r²SCAN", "program": "dft", "known_error": "On alloys and other crystals with few anions or none in our tests, it missed measured formation enthalpies by 0.05 eV per atom and volumes by 1.5% on average. Its competing phases and elements may have used any of our builds. Put on one zero, their energies agreed within 0.13 meV per atom in nine of ten, but about one magnetic run in fifty ended in another state."}, "notes": ["The hull is built from a list of measured and predicted phases of these elements, in the same method. Most of those were relaxed by a learned potential and then loosely by DFT, which in a few left the potential's cell as it was.", "The states at the Fermi level are averaged over about 0.1 eV.", "The formation energy is relative to double hcp La and tetragonal In."], "caution": "Some of these results are doubtful; see the notes after them.", "values": {"formation_energy_eV_per_atom": -0.649, "energy_above_hull_meV_per_atom": 11, "cohesive_energy_eV_per_atom": 3.81, "band_gap_eV": 0.0, "states_at_fermi_level_per_eV_per_atom": 0.36, "unenhanced_sommerfeld_coefficient_mJ_per_K2_per_mol_of_atoms": 0.85, "density_g_per_cm3": 7.0, "volume_Å3_per_atom": 30.1, "magnetic_order": "none", "dimensions_of_bonding": 3, "is_polar": false, "nearest_neighbours_Å": {"In–In": 3.29, "La–In": 3.4}, "neighbours": {"La": "8 In (2 at 3.40, 4 at 3.41 and 2 at 3.53 Å) and 4 La (2 at 3.41 and 2 at 3.99 Å)", "In": "2 In at 3.29 Å and 8 La (2 at 3.40, 4 at 3.41 and 2 at 3.53 Å)"}, "lowest_mixture_of_other_formulas": [{"formula": "La16In13", "space_group": "P-62m", "share_of_atoms": 0.707, "formation_energy_eV_per_atom": -0.595, "structure_is_by_analogy": true}, {"formula": "La3In5", "space_group": "Cmcm", "share_of_atoms": 0.293, "formation_energy_eV_per_atom": -0.686, "structure_is_by_analogy": true}], "energy_above_that_mixture_meV_per_atom": -27}, "structure": {"cell": {"a": 5.093, "b": 4.439, "c": 5.326}, "sites": [["La", "2e", 0.25, 0, 0.2122], ["In", "2f", 0.25, 0.5, 0.6962]], "relaxed_in": "r²SCAN", "before_relaxation": {"source": "a calculated one from the Alexandria database", "space_group": "Pmma", "cell": {"a": 5.164, "b": 4.428, "c": 5.305}, "sites": [["La", "2e", 0.25, 0, 0.2212], ["In", "2f", 0.25, 0.5, 0.7086]]}}, "notes_on_the_results": {"notes": ["DFT reaches this structure both by itself and after a learned potential has taken the relaxation's first steps. No distortion of lower symmetry was looked for, except any that an order of spins or orbitals brings, so the crystal may be unstable against one.", "The crystal lies 11 meV per atom above another structure of this formula, one from our own calculations in space group I4/mmm. That structure has a formation energy of −0.660 eV per atom and 30.5 Å³ per atom, and is listed with 8 atoms in its primitive cell. On its own mesh of k-points, that structure's gap is zero in r²SCAN.", "Another structure of this formula, one from the Materials Project in space group Pm-3m, lies 8 meV per atom above the crystal.", "No lower state came from starting with parallel or opposed spins."]}, "run_times": {"relaxation_and_ground_state": ["The learned potential PET-MAD, first guess at the structure, which DFT may not use (4 atoms): 13 s on 4 vCPUs (AMD EPYC).", "r²SCAN single point, 11 runs: from 8 s (4 atoms, 256 k-points, light settings) to 29 s (4 atoms, 256 k-points, spin-polarised, light settings) on 4 vCPUs (Intel Xeon), summing to 3.4 min.", "r²SCAN relaxation, 2 runs (4 atoms): 12 s (120 k-points, 5 steps) and 22 s (336 k-points, 7 steps) on 4 vCPUs (Intel Xeon).", "r²SCAN relaxation (4 atoms, 1,760 k-points, 5 steps): 20 s on 16 vCPUs (Intel Xeon).", "r²SCAN single point with band energies (4 atoms, 420 k-points, bands at 308 k-points): 22 s on 4 vCPUs (Intel Xeon).", "Together these used 23 vCPU-minutes."]}}